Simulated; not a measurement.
{"formula": "Sc2FeGa8", "space_group": "P4/mmm", "property": "electric field gradients and quadrupole couplings", "method": {"name": "r²SCAN", "program": "dft", "known_error": "In our tests on 74 crystals, none a known magnet or with a U, 83 quadrupole couplings lay typically 10% from the measured ones, but small ones can be far off, and in four salts with nearly degenerate d orbitals Fe's Mössbauer splittings were mostly 1.6 to 3 times too large."}, "notes": ["The gradients are for atoms at rest. Vzz is the tensor's principal value of largest size. A coupling is the size of eQVzz/h, for the isotope's tabulated quadrupole moment Q (Stone, IAEA, INDC(NDS)-0833, 2021). A site's number counts its element's sites in the structure's order.", "The gradients are those of the magnetic state, whose order, uneven filling of the orbitals or slight distortion can give a site a gradient or an asymmetry that the structure's symmetry forbids. Where it makes a site's atoms differ, the largest is given. An NQR line leaves out the hyperfine field of that order, which would split it.", "The remaining notes are on the crystal's structure and ground state.", "r²SCAN puts the magnetic metals Cr, Fe and Co too low in energy beside many of their compounds, so one that has been made can seem unstable, most of all where that element is among its competing phases.", "r²SCAN can give a metal moments that are too large, or that the real one lacks, and can choose the wrong order."], "caution": "Some of these results are doubtful; see the notes after them.", "values": {"sites": {"Sc": {"Vzz_1e21_V_per_m2": -0.33, "asymmetry": 0.0, "isotope": "45Sc", "quadrupole_coupling_size_MHz": 1.74, "highest_NQR_line_MHz": 0.373}, "Fe": {"Vzz_1e21_V_per_m2": 2.09, "asymmetry": 0.0}, "Ga1": {"Vzz_1e21_V_per_m2": 6.78, "asymmetry": 0.07, "Vzz_axis": "at right angles to c", "isotope": "69Ga", "quadrupole_coupling_size_MHz": 28.0, "highest_NQR_line_MHz": 14.0}, "Ga2": {"Vzz_1e21_V_per_m2": 6.03, "asymmetry": 0.0, "Vzz_axis": "along c", "isotope": "69Ga", "quadrupole_coupling_size_MHz": 24.9, "highest_NQR_line_MHz": 12.5}, "Ga3": {"Vzz_1e21_V_per_m2": 11.1, "asymmetry": 0.5, "Vzz_axis": "at right angles to c", "isotope": "69Ga", "quadrupole_coupling_size_MHz": 46.1, "highest_NQR_line_MHz": 24.0}}}, "structure": {"cell": {"a": 4.093, "c": 10.766}, "sites": [["Sc", "2g", 0, 0, 0.3111], ["Fe", "1a", 0, 0, 0], ["Ga", "2e", 0, 0.5, 0.5], ["Ga", "2h", 0.5, 0.5, 0.3085], ["Ga", "4i", 0, 0.5, 0.1232]], "relaxed_in": "r²SCAN", "starting_structure": "a calculated one, made by putting other elements into a structure from the Materials Project or the Crystallography Open Database and relaxing it with the learned potential PET-OMat"}, "ground_state": {"method": "r²SCAN", "program": "dft", "energy_above_hull_meV_per_atom": 3, "magnetic_order": "antiferromagnetic"}, "notes_on_the_results": {"notes": ["By Löwdin's projections, Ga1's p orbital along the axis of Vzz holds 0.59 electrons, and the two across it 0.77 each on average; Ga2's p orbital along the axis of Vzz holds 0.62 electrons, and the two across it 0.77 each on average; Ga3's p orbital along the axis of Vzz holds 0.57 electrons, and the two across it 0.80 each on average. These counts move charge from anions to cations, so they compare only between sites with like neighbours, and to about 0.03 electron. In our tests such counts followed large changes of a gradient, but not always those of about 10%.", "At Sc and Fe, a coarser mesh of k-points may change the gradient by up to a quarter, or by 0.04 × 10²¹ V/m² where it is small."]}, "run_times": {"this_property": ["r²SCAN single point with electric field gradients, 2 runs (22 atoms, spin-polarised): 41 s (243 k-points) and 80 s (512 k-points) on 16 vCPUs (AMD EPYC).", "r²SCAN single point (22 atoms, 243 k-points, spin-polarised): 69 s on 16 vCPUs (AMD EPYC).", "Together these used 51 vCPU-minutes."]}}